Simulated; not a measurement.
{"formula": "Li3PO4", "space_group": "Pmn2_1", "property": "point defect", "of": {"defect": "interstitial Li"}, "method": {"name": "HSE06 supercell at one k-point, with the atoms held where r²SCAN left them after a search in PBEsol, and corrected for its size", "program": "VASP 6.6.1, with our DFT code for the band gap and the permittivities, and pydefect 0.10.1 for the correction"}, "notes": ["Charges from +1 to −1 were calculated, in a supercell of 128 atoms whose images lie 11.4 Å apart. There, at one mean-value k-point, away from Γ, VASP relaxed seven defect structures with PBEsol, and then, with r²SCAN, the best at each charge that the defect held. A relaxation stops, often at its first step in the second functional, once it is predicted to gain under 4 meV more in the first or 8 meV in the second, and that gain is counted. One that runs out of steps may have up to 50 meV left. The size correction (after Kumagai and Oba) uses a static permittivity of 5.0 to 5.7 by axis.", "Only its likeliest places were calculated, so a lower one may have been missed. Only the nearest neighbours are listed, so longer bonds may be left out.", "The remaining notes are on the crystal's structure and ground state.", "The gap in r²SCAN is typically 20 to 30% too narrow, by our tests."], "caution": "Some of these results are doubtful; see the notes after them.", "values": {"host_band_gap_eV": 8.01, "stable_charges": [1, 0], "further_charges_may_be_stable": true, "transition_levels": [{"charges": "+1/0", "above_valence_band_eV": null, "below_conduction_band_eV": null}]}, "structure": {"cell": {"a": 6.086, "b": 5.213, "c": 4.83}, "sites": [["Li", "2a", 0, 0.1581, 0], ["Li", "4b", 0.2473, 0.3272, 0.5009], ["P", "2a", 0, 0.8254, 0.509], ["O", "2a", 0, 0.1065, 0.4072], ["O", "2a", 0, 0.8198, 0.8285], ["O", "4b", 0.2082, 0.6865, 0.4026]], "relaxed_in": "r²SCAN", "starting_structure": "a measured one from the Crystallography Open Database"}, "ground_state": {"method": "r²SCAN", "program": "our DFT code", "energy_above_hull_meV_per_atom": 0, "magnetic_order": "none"}, "notes_on_the_results": {"notes": ["VASP then ran HSE06 on two of the defect's structures and on the perfect cell, with the atoms held. Those are the states that were stable in r²SCAN or might become so, and the hybrid hasn't tested any other charge. The valence-band top is the perfect cell's highest level, moved by r²SCAN's step from its k-point to the true top, and the gap of 8.0 eV is HSE06's by our DFT code.", "As the Fermi level rises through the gap, the defect's charge goes from +1 to 0. (+1/0) isn't settled: at a charge of 0, no state was found that holds its electron, but with a calculated band mass of 0.61 free-electron masses that would be bound too tightly for a hydrogen-like model. It isn't known whether the defect can turn negative.", "Counting from the valence-band top, the study from r²SCAN's energies, in the same gap, has (+1/0) not settled.", "At a charge of +1, it has 5 O at 1.93 to 2.18 Å and 1 Li at 2.18 Å.", "In HSE06 some of the charge is in a band at a charge of 0, so that state is left out.", "These further numbers aren't settled. A state at a charge of 0 isn't counted, since some of the charge is in a band. If it is counted, then by HSE06's own states, at +1 and 0, (+1/0) lies 0.16 eV below the conduction-band bottom. The energy of so spread an electron depends on the cell. At its one k-point, the perfect crystal's lowest empty level lies 0.29 eV above the conduction-band bottom, and the electron gains up to 0.11 eV by exchange with itself.", "HSE06 often makes so wide a gap too narrow, by a few tenths of an eV or, in the widest, by over 2 eV, so levels may lie further from one edge or both than is given, and one just inside the true gap may be missed."], "on_the_method": {"known_error": "This sort of defect wasn't checked systematically, but donors' levels deeper than 0.1 eV were 0.3 eV from measured ones on average, and anion vacancies' 0.5 eV."}}, "run_times": {"this_property": ["Our DFT code, r²SCAN single point (16 atoms, 72 k-points): 5 s on 4 vCPUs (AMD EPYC 9R45).", "Our DFT code, HSE06 single point with band energies (16 atoms, 36 k-points, bands at 4 k-points): 35 s on 16 vCPUs (AMD EPYC).", "Our DFT code, r²SCAN single point with band energies (16 atoms, 108 k-points, bands at 4 k-points): 9 s on 4 vCPUs (AMD EPYC).", "Our DFT code, r²SCAN DFPT Γ-point phonons, permittivity and Born charges with their ground state (16 atoms, 72 k-points, further k-points of its own for the field's response): 23 s on 16 vCPUs (AMD EPYC).", "pydefect, finite-size charge corrections, 7 runs: 2 s each on 4 vCPUs, summing to 14 s.", "Its runs, timed or not, include those on the perfect crystal, and the semilocal search for the defect's structures."]}}